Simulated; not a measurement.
{"formula": "VRh5Al4", "space_group": "P4/mmm", "property": "altermagnetism and spin splitting", "method": {"name": "r²SCAN", "program": "dft", "known_error": "Its classing of a given order agreed with a second analysis for all 137 antiferromagnets in our tests, so it is as sure as the calculated order and structure."}, "notes": ["In the calculated order, spins are opposed in half of the V–V pairs at 2.92 Å and in half at 4.14 Å. The real crystal's pattern can be another.", "The remaining notes are on the crystal's structure and ground state.", "r²SCAN can give a metal moments that are too large, or that the real one lacks, and can choose the wrong order."], "caution": "The crystal's structure or ground state is in some doubt; see the notes after the results.", "structure": {"cell": {"a": 2.924, "c": 15.594}, "sites": [["V", "1a", 0, 0, 0], ["Rh", "1d", 0.5, 0.5, 0.5], ["Rh", "2h", 0.5, 0.5, 0.1104], ["Rh", "2h", 0.5, 0.5, 0.3065], ["Al", "2g", 0, 0, 0.2063], ["Al", "2g", 0, 0, 0.4024]], "relaxed_in": "r²SCAN", "starting_structure": "a calculated one from the Alexandria database"}, "values": {"is_altermagnet": false, "largest_spin_moment_within_a_sphere_μB": 1.32}, "ground_state": {"method": "r²SCAN", "program": "dft", "energy_above_hull_meV_per_atom": 19, "magnetic_order": "antiferromagnetic"}, "notes_on_the_results": {"notes": ["It isn't an altermagnet, since a translation takes one spin's atoms to the other's, which makes the two spins' bands the same at every k-point. None of the orders that were searched is one.", "The remaining notes are on the crystal's structure and ground state.", "In its magnetic order, a distortion shifts atoms by up to 0.04 Å, which is averaged out in the structure that is given."]}}